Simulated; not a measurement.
{"material": "amorphous Hf₁O₁.₇₁N₀.₁₉ on monolayer WSe₂", "family": "amorphous insulators on monolayer channels", "design": {"channel": "WSe2", "host": "Hf", "guest": null, "share": 0.3, "nitrogen": 0.1}, "what": "one periodic stack of amorphous Hf₁O₁.₇₁N₀.₁₉ and monolayer WSe₂, with two interfaces", "formula": "Hf41W12H8N8O74Se24", "method": "A stack is periodic, with one perfect trigonal prismatic sheet of 12 formula units between the two faces of a film of the insulator. The film was melted and quenched alone by the learned potential PET-MAD, with every mass set to 25 u, and four hydrogens on each face, which extra anions balance (two H₂O in an oxide). Restraints kept it within 21 Å, the anions apart, and each hydrogen on an anion near its face. That potential, with D3's dispersion, laid the sheet on the film and set the stack's height. Then r²SCAN+rVV10 relaxed its atoms for up to about eight steps at Γ, and r²SCAN at one other k-point lined up the sheet and the film's middle by the potentials at their atoms. The insulator's edges are medians over 6 cells of the glass alone, which PET-MAD quenched and r²SCAN relaxed. They are from PBE0 with 1/ε∞ of exact exchange, in one snapshot of PET-MAD's zero-point and 300 K vibrations. The sheet is cut from the 2H crystal, as r²SCAN+rVV10 relaxes that. Its edges are the free sheet's in HSE06, each moved as spin–orbit coupling moves r²SCAN's. The code is our DFT code, but for the crystal, the spin–orbit shifts and the glass's ε∞, which are VASP's.", "check_against_measurements": {"summary": "This method failed its check, against 20 barriers for holes by photoemission on MoS₂ and WS₂ of one or more layers. A change of insulator was 1.31 eV off (root mean square), where 0.5 was allowed and predicting no change gives 1.28. The values were 1.0 eV off, and the worst, one each of TiO₂ and ZnO, 2.5 eV. Three changes of channel on silica were 0.95 eV off, against 0.57. Six conduction edges by internal photoemission were from 0.4 eV too low to 1.4 eV too high. These figures are from before hydrogen was tethered to the anions in the melt. The channel's gap, which the barrier for electrons subtracts, is unchecked, as are the density, the permittivity and the bonds.", "properties": {}}, "caveats": ["The barriers rest on the dipoles of the film's faces, which the potential and the assumed amount of hydrogen set, and the standard errors leave that out. The potential feels no long-range field, and nothing keeps a film unpolarised. So a stack's barriers are for the film's middle, between faces whose own can differ by 2 eV. An insulator that is grown on a sheet may meet it quite differently, and its screening of the sheet's gap isn't included.", "A stack has a gap if r²SCAN gives it over 0.3 eV at its one k-point. The others are averaged in, and the mean is unsound if they are the majority.", "By our own rule, a cell is partly crystallised if its cations' strongest Bragg peak is over half a perfect crystal's. Glassy ones have 0.15 to 0.4 of it, and some lie between.", "The hybrid's gaps of these glasses can miss those of real films by about 2 eV either way. Silica's is 9.9 eV against a measured 8.9 (Afanas'ev and Stesmans, 2000).", "The quick quench leaves defects in some films, such as molecules of water, or silicon with under four anions."], "this_stack": {"electron_barrier_ev": 1.536, "hole_barrier_ev": 1.997, "r2scan_gap_at_one_k_point_ev": 2.274}, "mean_of_all_stacks": {"electron_barrier_ev": 1.568, "hole_barrier_ev": 1.964, "percent_with_a_gap": 100.0}, "partly_crystallised": false, "strongest_bragg_peak_of_the_cations": 0.283, "closest_pair_across_without_hydrogen": {"atoms": "Se–O", "angstrom": 3.02}, "hydrogens_on_no_anion": 0, "quench_ps": 13.8, "structure_from_learned_potential": {"lattice_angstrom": [[11.424, 0.0, 0.0], [-5.712, 9.894, 0.0], [0.0, 0.0, 24.671]], "sites_fractional": [["W", 0.1759, 0.6768, 0.064], ["Se", 0.8408, 0.3423, 0.9975], ["Se", 0.842, 0.3434, 0.1325], ["W", 0.3415, 0.0084, 0.0648], ["Se", 0.0075, 0.6757, 0.997], ["Se", 0.0078, 0.6749, 0.1308], ["W", 0.1759, 0.1772, 0.0656], ["Se", 0.8413, 0.843, 0.9972], ["Se", 0.8431, 0.8436, 0.1328], ["W", 0.3428, 0.5111, 0.0656], ["Se", 0.0095, 0.1768, 0.9979], ["Se", 0.0083, 0.1788, 0.1317], ["W", 0.5082, 0.8427, 0.0653], ["Se", 0.1767, 0.5096, 0.9971], ["Se", 0.1755, 0.5117, 0.1316], ["W", 0.5092, 0.3434, 0.0667], ["Se", 0.1756, 0.0109, 0.9977], ["Se", 0.175, 0.0092, 0.1316], ["W", 0.6759, 0.6771, 0.0655], ["Se", 0.3437, 0.3438, 0.9996], ["Se", 0.3415, 0.3437, 0.1336], ["W", 0.8419, 0.0091, 0.0652], ["Se", 0.5092, 0.6765, 0.9979], ["Se", 0.5092, 0.6774, 0.1332], ["W", 0.6751, 0.1762, 0.0655], ["Se", 0.3431, 0.8435, 0.9971], ["Se", 0.3406, 0.8419, 0.1323], ["W", 0.8406, 0.5089, 0.0648], ["Se", 0.5087, 0.1773, 0.9984], ["Se", 0.5072, 0.1734, 0.1329], ["W", 0.0078, 0.8428, 0.0644], ["Se", 0.6736, 0.5089, 0.9982], ["Se", 0.6765, 0.5111, 0.1331], ["W", 0.0089, 0.345, 0.0647], ["Se", 0.6753, 0.0097, 0.9981], ["Se", 0.6753, 0.0091, 0.1326], ["O", 0.8699, 0.2177, 0.6748], ["O", 0.291, 0.3093, 0.8825], ["O", 0.4107, 0.5265, 0.6169], ["O", 0.0714, 0.376, 0.4612], ["N", 0.0984, 0.8219, 0.2487], ["O", 0.8284, 0.0065, 0.3891], ["N", 0.8987, 0.8807, 0.5199], ["Hf", 0.5453, 0.7121, 0.7732], ["Hf", 0.0753, 0.7772, 0.6939], ["O", 0.4312, 0.736, 0.6994], ["O", 0.6395, 0.4812, 0.3515], ["O", 0.1697, 0.2125, 0.4344], ["O", 0.2202, 0.0037, 0.531], ["O", 0.4821, 0.5113, 0.4961], ["Hf", 0.8589, 0.2488, 0.5055], ["O", 0.5001, 0.053, 0.7564], ["Hf", 0.8502, 0.9316, 0.7394], ["Hf", 0.6848, 0.1219, 0.7196], ["O", 0.7613, 0.3304, 0.6006], ["N", 0.8236, 0.3172, 0.7542], ["O", 0.3477, 0.2376, 0.7772], ["Hf", 0.9982, 0.2209, 0.4009], ["O", 0.4782, 0.7159, 0.3798], ["O", 0.8416, 0.7656, 0.3091], ["Hf", 0.0928, 0.5404, 0.5104], ["O", 0.0779, 0.9442, 0.443], ["O", 0.5972, 0.0062, 0.6486], ["O", 0.0839, 0.1245, 0.3409], ["O", 0.7804, 0.1047, 0.5669], ["Hf", 0.7606, 0.4213, 0.6763], ["Hf", 0.9152, 0.7338, 0.4745], ["Hf", 0.595, 0.1356, 0.5947], ["O", 0.6691, 0.9361, 0.7335], ["Hf", 0.6154, 0.5268, 0.4345], ["Hf", 0.8439, 0.5975, 0.3385], ["Hf", 0.2244, 0.8047, 0.3186], ["O", 0.43, 0.7877, 0.7994], ["O", 0.3773, 0.0953, 0.4309], ["O", 0.2443, 0.6322, 0.301], ["Hf", 0.3425, 0.5501, 0.336], ["O", 0.676, 0.9211, 0.3029], ["Hf", 0.2383, 0.838, 0.5782], ["Hf", 0.228, 0.8965, 0.4564], ["O", 0.1391, 0.4397, 0.6808], ["O", 0.2882, 0.8067, 0.3991], ["O", 0.9551, 0.859, 0.6971], ["Hf", 0.4368, 0.8, 0.4467], ["Hf", 0.2861, 0.4071, 0.4679], ["O", 0.1535, 0.3891, 0.7955], ["Hf", 0.529, 0.4948, 0.6772], ["O", 0.8097, 0.2229, 0.4221], ["O", 0.1622, 0.7411, 0.7664], ["O", 0.0653, 0.8193, 0.6114], ["O", 0.0475, 0.0697, 0.239], ["O", 0.529, 0.6057, 0.298], ["O", 0.3625, 0.8769, 0.5058], ["Hf", 0.0914, 0.2424, 0.2744], ["Hf", 0.6981, 0.4152, 0.5423], ["O", 0.4592, 0.7632, 0.5939], ["O", 0.6497, 0.1804, 0.5111], ["O", 0.0183, 0.3402, 0.5619], ["O", 0.6953, 0.7603, 0.5942], ["O", 0.5877, 0.8094, 0.4951], ["O", 0.1503, 0.4117, 0.361], ["Hf", 0.0838, 0.0731, 0.5068], ["O", 0.6764, 0.137, 0.2602], ["Hf", 0.6158, 0.8401, 0.6516], ["O", 0.5102, 0.2631, 0.5622], ["Hf", 0.5822, 0.1708, 0.4342], ["N", 0.0629, 0.0843, 0.5926], ["Hf", 0.242, 0.1195, 0.3811], ["O", 0.6167, 0.3589, 0.458], ["Hf", 0.6659, 0.7713, 0.3421], ["O", 0.577, 0.9859, 0.4189], ["O", 0.1874, 0.6274, 0.5785], ["O", 0.3778, 0.9524, 0.2775], ["O", 0.9626, 0.1251, 0.7551], ["Hf", 0.4061, 0.1605, 0.7213], ["O", 0.6405, 0.7004, 0.6978], ["N", 0.9257, 0.2361, 0.3223], ["Hf", 0.4865, 0.4032, 0.297], ["O", 0.0756, 0.3956, 0.242], ["O", 0.8835, 0.4411, 0.5081], ["O", 0.3827, 0.027, 0.6056], ["Hf", 0.024, 0.9345, 0.2947], ["O", 0.6747, 0.4957, 0.6199], ["Hf", 0.031, 0.4554, 0.3074], ["O", 0.2648, 0.2711, 0.5282], ["Hf", 0.3643, 0.8532, 0.7407], ["O", 0.4056, 0.4464, 0.3981], ["O", 0.0341, 0.6324, 0.335], ["N", 0.735, 0.7412, 0.4192], ["O", 0.426, 0.51, 0.7419], ["Hf", 0.7326, 0.0926, 0.3432], ["Hf", 0.7753, 0.9098, 0.4642], ["Hf", 0.5072, 0.1442, 0.2822], ["O", 0.9371, 0.5862, 0.6894], ["O", 0.6201, 0.4226, 0.7235], ["O", 0.3759, 0.2642, 0.6593], ["Hf", 0.9468, 0.1789, 0.6109], ["N", 0.0859, 0.7215, 0.4969], ["O", 0.2457, 0.7695, 0.6608], ["O", 0.7398, 0.5952, 0.5103], ["O", 0.3916, 0.212, 0.3272], ["Hf", 0.0103, 0.3177, 0.7399], ["O", 0.555, 0.3235, 0.246], ["O", 0.8431, 0.448, 0.2874], ["O", 0.8299, 0.9697, 0.6526], ["O", 0.5952, 0.2123, 0.6748], ["Hf", 0.3205, 0.1746, 0.5856], ["Hf", 0.3196, 0.3828, 0.8079], ["Hf", 0.2841, 0.6026, 0.6445], ["O", 0.8486, 0.5889, 0.4157], ["O", 0.7409, 0.8061, 0.7972], ["O", 0.4736, 0.5719, 0.8388], ["O", 0.6106, 0.1838, 0.3512], ["Hf", 0.9212, 0.8846, 0.6072], ["O", 0.9317, 0.1155, 0.4801], ["N", 0.1625, 0.9367, 0.3472], ["O", 0.298, 0.3772, 0.2852], ["Hf", 0.5287, 0.6577, 0.5538], ["O", 0.2977, 0.5955, 0.4803], ["O", 0.2578, 0.9691, 0.7176], ["H", 0.0318, 0.7414, 0.2259], ["H", 0.1677, 0.8855, 0.2211], ["H", 0.7687, 0.3764, 0.2678], ["H", 0.6781, 0.0805, 0.2314], ["H", 0.8007, 0.3497, 0.7889], ["H", 0.1339, 0.6556, 0.7836], ["H", 0.2965, 0.2309, 0.8919], ["H", 0.4827, 0.5953, 0.8766]]}, "structure_after_r2scan": {"lattice_angstrom": [[11.424, 0.0, 0.0], [-5.712, 9.894, 0.0], [0.0, 0.0, 24.671]], "sites_fractional": [["W", 0.2387, 0.6986, 0.063], ["Se", 0.9029, 0.3648, 0.9956], ["Se", 0.9034, 0.3656, 0.1311], ["W", 0.4032, 0.0312, 0.0639], ["Se", 0.0703, 0.6989, 0.996], ["Se", 0.0706, 0.6963, 0.1299], ["W", 0.2377, 0.2, 0.0643], ["Se", 0.9039, 0.8661, 0.9966], ["Se", 0.9038, 0.8649, 0.1321], ["W", 0.4035, 0.5321, 0.0639], ["Se", 0.0703, 0.1987, 0.9965], ["Se", 0.0716, 0.2032, 0.1312], ["W", 0.5703, 0.8657, 0.064], ["Se", 0.2382, 0.5321, 0.9952], ["Se", 0.2375, 0.5329, 0.1315], ["W", 0.5705, 0.3657, 0.0649], ["Se", 0.2369, 0.0329, 0.9964], ["Se", 0.2375, 0.0324, 0.1318], ["W", 0.7376, 0.6988, 0.0642], ["Se", 0.4054, 0.3659, 0.9969], ["Se", 0.4038, 0.3666, 0.1324], ["W", 0.9042, 0.0324, 0.0647], ["Se", 0.5708, 0.6991, 0.9965], ["Se", 0.5702, 0.6988, 0.1318], ["W", 0.7372, 0.1983, 0.0638], ["Se", 0.4049, 0.8662, 0.9957], ["Se", 0.4031, 0.8646, 0.1317], ["W", 0.9023, 0.5309, 0.0632], ["Se", 0.5701, 0.1991, 0.9966], ["Se", 0.5699, 0.1971, 0.1316], ["W", 0.0702, 0.8657, 0.064], ["Se", 0.7355, 0.5315, 0.9963], ["Se", 0.738, 0.5325, 0.1322], ["W", 0.071, 0.3675, 0.0633], ["Se", 0.7379, 0.0318, 0.9965], ["Se", 0.7368, 0.032, 0.132], ["O", 0.8476, 0.207, 0.6743], ["O", 0.2585, 0.2981, 0.8837], ["O", 0.3919, 0.5094, 0.6163], ["O", 0.05, 0.3733, 0.4566], ["N", 0.0764, 0.8142, 0.2511], ["O", 0.8142, 0.0005, 0.3861], ["N", 0.8785, 0.8839, 0.5213], ["Hf", 0.5177, 0.6964, 0.7735], ["Hf", 0.0566, 0.7724, 0.6943], ["O", 0.4029, 0.717, 0.6985], ["O", 0.6283, 0.4771, 0.3517], ["O", 0.1547, 0.209, 0.4349], ["O", 0.2021, 0.0008, 0.532], ["O", 0.4663, 0.501, 0.4952], ["Hf", 0.8507, 0.2476, 0.5046], ["O", 0.4835, 0.0429, 0.7557], ["Hf", 0.8241, 0.9173, 0.7425], ["Hf", 0.6673, 0.1071, 0.7187], ["O", 0.7486, 0.331, 0.6023], ["N", 0.8009, 0.3101, 0.7528], ["O", 0.3245, 0.2238, 0.7779], ["Hf", 0.9857, 0.2186, 0.399], ["O", 0.4598, 0.7107, 0.3801], ["O", 0.8272, 0.7637, 0.3118], ["Hf", 0.0777, 0.5391, 0.5077], ["O", 0.0617, 0.9417, 0.4445], ["O", 0.5835, 0.9949, 0.6459], ["O", 0.0767, 0.1267, 0.3403], ["O", 0.7943, 0.1241, 0.5702], ["Hf", 0.7415, 0.412, 0.6781], ["Hf", 0.8972, 0.738, 0.4769], ["Hf", 0.5834, 0.1313, 0.5954], ["O", 0.6369, 0.9158, 0.7344], ["Hf", 0.6026, 0.5213, 0.434], ["Hf", 0.8319, 0.5963, 0.3392], ["Hf", 0.209, 0.8011, 0.3193], ["O", 0.4019, 0.7725, 0.7988], ["O", 0.3645, 0.0907, 0.4321], ["O", 0.2303, 0.6301, 0.3003], ["Hf", 0.3294, 0.5479, 0.3343], ["O", 0.6522, 0.9155, 0.3026], ["Hf", 0.2174, 0.8333, 0.5784], ["Hf", 0.2113, 0.8921, 0.4565], ["O", 0.1079, 0.4006, 0.6686], ["O", 0.2767, 0.8058, 0.3996], ["O", 0.9404, 0.8555, 0.7026], ["Hf", 0.419, 0.7901, 0.4494], ["Hf", 0.2726, 0.4025, 0.4673], ["O", 0.133, 0.3784, 0.791], ["Hf", 0.5037, 0.4771, 0.6785], ["O", 0.7906, 0.2177, 0.4207], ["O", 0.1438, 0.7361, 0.7661], ["O", 0.0473, 0.8207, 0.6131], ["O", 0.03, 0.065, 0.2398], ["O", 0.5182, 0.603, 0.2991], ["O", 0.3432, 0.8694, 0.5062], ["Hf", 0.0814, 0.2417, 0.2731], ["Hf", 0.6849, 0.4123, 0.5433], ["O", 0.4413, 0.7399, 0.5945], ["O", 0.6402, 0.173, 0.513], ["O", 0.0236, 0.3568, 0.5564], ["O", 0.6858, 0.7561, 0.5969], ["O", 0.5662, 0.7929, 0.499], ["O", 0.1374, 0.4063, 0.3582], ["Hf", 0.065, 0.0709, 0.5074], ["O", 0.6621, 0.1346, 0.2605], ["Hf", 0.5964, 0.8258, 0.653], ["O", 0.4975, 0.2585, 0.5616], ["Hf", 0.5714, 0.1635, 0.4365], ["N", 0.0474, 0.0898, 0.5938], ["Hf", 0.2305, 0.1174, 0.3826], ["O", 0.6065, 0.3532, 0.4582], ["Hf", 0.6506, 0.771, 0.3434], ["O", 0.5743, 0.9753, 0.427], ["O", 0.1741, 0.6263, 0.576], ["O", 0.3566, 0.9489, 0.2754], ["O", 0.9194, 0.1128, 0.7594], ["Hf", 0.3931, 0.1537, 0.7226], ["O", 0.6146, 0.6832, 0.6992], ["N", 0.9133, 0.2337, 0.3207], ["Hf", 0.4738, 0.3994, 0.2973], ["O", 0.0646, 0.394, 0.2402], ["O", 0.8676, 0.4375, 0.5083], ["O", 0.3701, 0.0205, 0.604], ["Hf", 0.0083, 0.9337, 0.2969], ["O", 0.6515, 0.4875, 0.6215], ["Hf", 0.0172, 0.4527, 0.3053], ["O", 0.2496, 0.2677, 0.5284], ["Hf", 0.3447, 0.8429, 0.7391], ["O", 0.3912, 0.4397, 0.3971], ["O", 0.0203, 0.6269, 0.3377], ["N", 0.7133, 0.7396, 0.4216], ["O", 0.4003, 0.4934, 0.7423], ["Hf", 0.7199, 0.0902, 0.3417], ["Hf", 0.7496, 0.9094, 0.4639], ["Hf", 0.4905, 0.1377, 0.2827], ["O", 0.9172, 0.5806, 0.6895], ["O", 0.5919, 0.4002, 0.7247], ["O", 0.3589, 0.2524, 0.6595], ["Hf", 0.9679, 0.2174, 0.6136], ["N", 0.0662, 0.7213, 0.4988], ["O", 0.2244, 0.7578, 0.6597], ["O", 0.7199, 0.5924, 0.5125], ["O", 0.3781, 0.2085, 0.3279], ["Hf", 0.983, 0.3048, 0.7393], ["O", 0.5439, 0.319, 0.2473], ["O", 0.8296, 0.4481, 0.2864], ["O", 0.8072, 0.9552, 0.6594], ["O", 0.5806, 0.2011, 0.6743], ["Hf", 0.3077, 0.1695, 0.5844], ["Hf", 0.2957, 0.3683, 0.8084], ["Hf", 0.2664, 0.5908, 0.6402], ["O", 0.8313, 0.5936, 0.4169], ["O", 0.7107, 0.7892, 0.799], ["O", 0.4491, 0.5559, 0.839], ["O", 0.5849, 0.1627, 0.3531], ["Hf", 0.9054, 0.8908, 0.6099], ["O", 0.9162, 0.113, 0.4768], ["N", 0.1476, 0.9334, 0.3492], ["O", 0.2877, 0.3762, 0.2826], ["Hf", 0.5243, 0.6428, 0.5553], ["O", 0.2788, 0.5876, 0.4779], ["O", 0.2439, 0.9626, 0.7156], ["H", 0.0039, 0.7312, 0.2314], ["H", 0.1431, 0.8708, 0.2214], ["H", 0.7533, 0.3813, 0.2656], ["H", 0.6673, 0.0757, 0.2335], ["H", 0.7775, 0.3403, 0.7881], ["H", 0.1142, 0.6556, 0.7874], ["H", 0.2685, 0.2267, 0.8991], ["H", 0.4619, 0.5775, 0.877]]}, "definitions": "The barrier for holes is the channel's valence edge less the insulator's, and that for electrons is the insulator's conduction edge less the channel's. By our own rule, the glass's valence edge passes over one filled level for every 20 anions, which in oxides usually puts it 0.2 to 0.7 eV under the highest, and with nitrogen can put it further. Its conduction edge passes over up to as many empty levels that are spread over fewer than ten atoms.", "run_times": ["r²SCAN and HSE06 on the channel in our DFT code, 2 runs (3 to 12 atoms): 24 to 45 s each on 16 vCPUs (AMD EPYC, Intel Xeon).", "melt, quench and vibrations of the glass with PET-MAD, 6 runs (99 atoms): 1,754 to 2,446 s each on 4 vCPUs (AMD EPYC).", "r²SCAN relaxation of the glass in our DFT code, 6 runs (99 atoms): 129 to 827 s each on 16 vCPUs (AMD EPYC, Intel Xeon).", "levels of the glass in our DFT code, once with HSE06 and twice with dielectric-dependent PBE0, 6 runs (99 atoms): 423 to 873 s each on 16 vCPUs (AMD EPYC, Intel Xeon).", "melt and quench of the film with PET-MAD, 16 runs (131 atoms): 1,026 to 1,591 s each on 4 vCPUs (AMD EPYC, Intel Xeon).", "relaxation of the sheet on the film with PET-MAD and D3, 16 runs (167 atoms): 331 to 886 s each on 4 vCPUs (AMD EPYC).", "r²SCAN+rVV10 relaxation of the stack in our DFT code, 16 runs (167 atoms): 111 to 296 s each on 16 vCPUs (AMD EPYC, Intel Xeon)."]}